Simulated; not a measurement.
{"formula": "Sr4Pd4Al", "space_group": "P4_2/n", "property": "electric field gradients and quadrupole couplings", "method": {"name": "r²SCAN", "program": "our DFT code", "known_error": "In our tests on 74 crystals, 83 quadrupole couplings of various elements lay typically 10% from the measured ones, and within 25% four times in five, though small ones can be far off."}, "notes": ["The gradients are for atoms at rest. Vzz is the tensor's principal value of largest size. A coupling is the size of eQVzz/h, for the isotope's tabulated quadrupole moment Q (Stone, IAEA, INDC(NDS)-0833, 2021).", "The gradient at Pd is what is left of large parts that cancel. In our repeats of gradients over 0.3 × 10²¹ V/m² that passed our other checks, our DFT code's and VASP's sizes differed by over a quarter at 3 of 36 sites of Pd and 12 of 55 of Pt."], "caution": "Some of these results are doubtful; see the notes after them.", "values": {"sites": {"Sr": {"Vzz_1e21_V_per_m2": -6.66, "asymmetry": 0.28, "isotope": "87Sr", "quadrupole_coupling_size_MHz": 49.1, "highest_NQR_line_MHz": 8.14}, "Pd": {"Vzz_1e21_V_per_m2": -6.73, "asymmetry": 0.7, "isotope": "105Pd", "quadrupole_coupling_size_MHz": 107, "highest_NQR_line_MHz": 29.9}, "Al": {"Vzz_1e21_V_per_m2": 2.52, "asymmetry": 0.0, "Vzz_axis": "along c", "isotope": "27Al", "quadrupole_coupling_size_MHz": 8.92, "highest_NQR_line_MHz": 2.68}}}, "structure": {"origin_choice": 2, "cell": {"a": 8.908, "c": 6.146}, "sites": [["Sr", "8g", 0.0364, 0.6849, 0.1151], ["Pd", "8g", 0.0267, 0.3687, 0.3931], ["Al", "2a", 0.25, 0.25, 0.25]], "relaxed_in": "r²SCAN", "starting_structure": "a calculated one from the Alexandria database"}, "ground_state": {"method": "r²SCAN", "program": "our DFT code", "energy_above_hull_meV_per_atom": 74, "magnetic_order": "none"}, "notes_on_the_results": {"notes": ["By Löwdin's projections, Al's p orbital along the axis of Vzz holds 0.67 electrons, and the two across it 0.73 each on average. These counts move charge from anions to cations, so they compare only between sites with like neighbours, and to about 0.03 electron. In our tests an imbalance of under 0.2 electron followed the gradient poorly.", "At Sr and Pd, a coarser mesh of k-points may change the gradient by up to a quarter, or by 0.04 × 10²¹ V/m² where it is small."]}, "run_times": {"this_property": ["Our DFT code, r²SCAN single point with electric field gradients, 2 runs (18 atoms): 17 s (180 k-points) and 37 s (400 k-points) on 16 vCPUs (Intel Xeon).", "Our DFT code, r²SCAN single point (18 atoms, 180 k-points): 29 s on 16 vCPUs (Intel Xeon).", "Together these used 22 vCPU-minutes."]}}